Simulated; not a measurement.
{"property": "how strain changes a hop's barrier", "host": "zircon-type HfSiO4", "formula": "HfSiO4", "defect": "an interstitial Cu", "symbol": "Cu_i", "method": "Plane-wave PAW DFT, in a supercell of 180 sites with one k-point away from Γ, Gaussian smearing of 0.01 eV and no symmetry, at 0 K and without vibrations, dispersion or spin–orbit coupling. The starts are the lowest form and the highest saddle of the lowest path for long-range travel that a search with elastic bands had found in r²SCAN, without strain and with an older build. r²SCAN relaxed the atoms to 0.005 eV/Å without strain, and to 0.01 at each strain of the series. The saddle, to twice those forces, came from a minimum-mode search that tested its curvature and order once but not its ends, and was mostly followed by relaxations across that mode and our own Newton steps along it. HSE06 and PBEsol each moved the atoms again, without strain. Each method has its own lattice and elastic constants, and its cutoff's middle is 570 eV in r²SCAN, 510 eV in HSE06 and 510 eV in PBEsol. Each relaxed cell was searched for lower electronic states, with an open shell's net spin held. A strained one starts from the unstrained structure and magnetic order, so another form may come lower under strain. Dipoles come from the stress less the perfect supercell's, averaged over the defect's own symmetry. Charged formation energies have Kumagai and Oba's correction, with r²SCAN's static permittivity and its slope in the strain. Their dipoles take the band edge's own slope, in place of the program's estimated offset. A barrier is a plain difference of energies.", "known_error": "This kind missed its check against measurements. The main methods missed five measured migration volumes, all small, by 93% of their mean size on average. Only one was in a host with a gap, germanium, where r²SCAN has the right sign but over twice the size. No saddle's anisotropy was checked. A migration volume can depend on the supercell's size, mostly in oxides and Ge. In r²SCAN a larger supercell changed 13 of 77 migration volumes by over 10% and 0.5 Å³, with a median of 19% among those. Ten of them were among the 32 in oxides, and two among the five in Ge.", "definitions": "Strain and stress are positive in tension. The conventional cell's a lies along x and its b in the plane of x and y, and tensors are listed as xx, yy, zz, yz, xz and xy. The elastic dipole is minus the formation energy's slope in the strain, with the atoms' chemical potentials fixed. The relaxation volume is that energy's slope in the pressure, where 1 Å³ is 6.24 meV/GPa. It's the crystal's change of volume at a fixed number of sites. An atom's listed neighbours are only its nearest, and may leave out bonds that are over about a tenth longer. A charged defect's values depend on where its electrons go, and have the Fermi level tied to the valence band's top unless they name the conduction band. Where a strain splits either edge, dipoles and slopes take its mean. The barrier is the saddle's energy over the lowest form's, which needn't lie beside it, and leaves out the defect's formation. The migration dipole is the saddle's less the mean over the lowest form's orientations, and a positive migration volume means that pressure raises the barrier. Under biaxial strain the crystal is a film on the named plane with a free face, and under uniaxial stress a bar along the named direction with free sides, both by linear elasticity. Slopes are for the printed orientation under each equivalent plane or direction. The series takes at each sign the one that lowers the energy most, as if the defect could turn, and does so for the form and the saddle separately, so it gives the easiest copy of this hop, which needn't be enough for long-range travel. The barrier's slopes hold only while a strain splits the lowest form's orientations by less than kT.", "notes": ["This charge needn't be the stable one at a given Fermi level.", "Without strain, one such path runs only along one line, or any equivalent one, and the search found none as low that spreads further.", "All the methods share a supercell and k-point that needn't have the host's symmetry. Where an unpaired electron has nearly equal orbitals to choose from, that can pick one or turn the dipole."], "host_crystal": {"space_group": "I4_1/amd", "a_b_c_Å": {"r²SCAN": [6.581, 6.581, 5.971], "HSE06": [6.591, 6.591, 5.958], "PBEsol": [6.582, 6.582, 5.965]}, "volume_per_atom_Å3": {"r²SCAN": 10.78, "HSE06": 10.78, "PBEsol": 10.77}, "bulk_modulus_GPa": {"r²SCAN": 235, "HSE06": 231, "PBEsol": 226}, "elastic_constants_in_r²SCAN_GPa": {"C11": 448, "C12": 69, "C13": 156, "C33": 501, "C44": 117, "C66": 53}, "band_gap_eV": {"r²SCAN": 5.99, "HSE06": 7.24, "PBEsol": 5.37}, "gap_under_pressure_meV_per_GPa": {"r²SCAN": 24.8, "HSE06": 24.6, "PBEsol": 22.8}}, "lowest_form": {"charge": 2, "net_spin_μB": 1, "structure_in_r²SCAN": {"point_group_within_0.04_Å": "2", "in_words": "One Cu lies between the sites, with 2 O at 1.86 Å, 4 O at 2.15 to 2.22 Å and 2 Si at 2.47 to 2.48 Å. The largest moments, in μB, are 0.62 on Cu.", "nearest_atoms_Å": ["Cu 0.00 0.00 0.00", "O 1.82 -0.24 0.27", "O -1.82 -0.23 -0.30", "O 0.41 1.76 -1.16", "O -0.42 1.79 1.13", "O -0.41 -1.37 1.62", "O 0.41 -1.39 -1.69", "Si -1.78 -1.55 0.74", "Si 1.77 -1.55 -0.79"]}, "Bader_charges_and_volumes_in_r²SCAN": "Cu +1.13 e and 8.2 Å³; the perfect host's Hf +2.81 e and 9.4 Å³; the perfect host's O -1.53 e and 13.1 Å³; the perfect host's Si +3.32 e and 2.8 Å³", "elastic_dipole_eV": {"r²SCAN": [15.2, 11.2, 7.5, 0.0, -1.6, 0.0], "HSE06": [15.5, 11.1, 7.6, 0.0, -1.5, 0.0], "PBEsol": [13.9, 10.4, 7.5, 1.3, -1.5, -0.4]}, "relaxation_volume_Å3": {"r²SCAN": 8.1, "HSE06": 8.4, "PBEsol": 7.8}, "relaxation_volume_with_the_Fermi_level_at_the_conduction_band_Å3": {"r²SCAN": 16.1, "HSE06": 16.2, "PBEsol": 15.2}}, "saddle": {"charge": 2, "net_spin_μB": 1, "structure_in_r²SCAN": {"point_group_within_0.04_Å": "2", "in_words": "One Cu lies between the sites, with 4 O at 1.91 to 1.92 Å, 1 Si at 2.42 Å and 1 Hf at 2.70 Å. The largest moments, in μB, are 0.61 on Cu, 0.11 on O and 0.11 on O.", "nearest_atoms_Å": ["Cu 0.00 0.00 0.00", "O 1.64 -0.33 -0.93", "O 0.33 -1.63 0.93", "O 0.31 1.85 0.42", "O -1.85 -0.31 -0.42", "Si 1.71 -1.71 0.00", "Hf -1.91 1.91 0.00"]}, "Bader_charges_and_volumes_in_r²SCAN": "Cu +1.10 e and 8.7 Å³", "elastic_dipole_eV": {"r²SCAN": [14.6, 14.6, 7.5, 0.8, 0.8, -0.5], "HSE06": [14.8, 14.8, 7.7, 0.7, 0.7, -0.5], "PBEsol": [13.2, 13.2, 7.5, 0.9, 0.9, -0.5]}, "relaxation_volume_Å3": {"r²SCAN": 8.8, "HSE06": 9.2, "PBEsol": 8.4}, "relaxation_volume_with_the_Fermi_level_at_the_conduction_band_Å3": {"r²SCAN": 16.8, "HSE06": 17.1, "PBEsol": 15.7}}, "hop": {"largest_moves_between_its_ends": "Cu by (0.2, 0.2, 1.5) Å", "barrier_eV": {"r²SCAN": 0.32, "HSE06": 0.32, "PBEsol": 0.27}, "migration_dipole_eV": {"r²SCAN": [1.3, 1.3, 0.0, 0.8, 0.8, -0.5], "HSE06": [1.5, 1.5, 0.1, 0.7, 0.7, -0.5], "PBEsol": [1.0, 1.0, 0.0, 0.9, 0.9, -0.5]}, "migration_volume_Å3": {"r²SCAN": 0.7, "HSE06": 0.9, "PBEsol": 0.5}, "slopes_of_the_barrier": {"meV_per_%_of_biaxial_strain": {"(0 0 1)": {"r²SCAN": -27, "HSE06": -31, "PBEsol": -21}}, "meV_per_%_of_strain_under_uniaxial_stress": {"[1 0 0], [0 1 0]": {"r²SCAN": -13, "HSE06": -15, "PBEsol": -10}}}, "classical_rates_with_an_assumed_prefactor_of_1e13_per_s": {"at_400_°C": {"log10_of_hops_per_s": {"r²SCAN": 10.6, "HSE06": 10.6, "PBEsol": 10.9}, "factor_at_1_GPa_of_pressure": {"r²SCAN": 0.93, "HSE06": 0.91, "PBEsol": 0.94}, "range_of_the_methods_in_decades": 0.4}}}, "agreement_of_the_methods": "Each of the defect's volumes and slopes has 3 methods. Of the 7 that aren't close to zero, they agree on every sign, and their range is a median 9% of the largest size.", "series_in_r²SCAN": {"hydrostatic_pressure": {"volume_change_%": [-1.5, 0.0, 1.5], "pressure_GPa": [3.67, 0.0, -3.39], "lowest_form": {"mean_distance_from_Cu_to_its_2_nearest_O_Å": [1.856, 1.858, 1.86]}, "saddle": {"mean_distance_from_Cu_to_its_4_nearest_O_Å": [1.91, 1.914, 1.918]}, "barrier_eV": [0.34, 0.325, 0.309]}, "biaxial_strain_on_(0 0 1)": {"strain_%": [-2.0, -1.0, 0.0, 1.0, 2.0], "stress_GPa": [-9.27, -4.41, 0.0, 3.98, 7.53], "volume_change_per_unit_strain": 1.38, "lowest_form": {"mean_distance_from_Cu_to_its_2_nearest_O_Å": [1.851, 1.854, 1.858, 1.862, 1.868]}, "saddle": {"mean_distance_from_Cu_to_its_4_nearest_O_Å": [1.902, 1.908, 1.914, 1.921, 1.928]}, "barrier_eV": [0.38, 0.352, 0.325, 0.299, 0.273]}, "uniaxial_stress_along_[1 0 0]_unless_another_is_named": {"strain_%": [-1.0, 0.0, 1.0], "stress_GPa": [-4.13, 0.0, 3.83], "volume_change_per_unit_strain": 0.65, "lowest_form": {"direction": ["[0 1 0]", null, "[1 0 0]"], "mean_distance_from_Cu_to_its_2_nearest_O_Å": [1.859, 1.858, 1.863]}, "saddle": {"mean_distance_from_Cu_to_its_4_nearest_O_Å": [1.911, 1.914, 1.917]}, "barrier_eV": [0.359, 0.325, 0.333]}}, "run_times": ["r²SCAN relaxation and search for lower states of the perfect supercell, in the DFT code (180 atoms): 201 s on 16 vCPUs (AMD EPYC).", "r²SCAN relaxation and search for lower states, in the DFT code (181 atoms): 304 s on 16 vCPUs (Intel Xeon).", "r²SCAN relaxations and searches for lower states under strain of the perfect supercell, in the DFT code, 4 runs (180 atoms): 239 to 641 s each on 16 vCPUs (AMD EPYC).", "r²SCAN relaxations and searches for lower states under strain, in the DFT code (181 atoms): 1,804 s on 16 vCPUs (AMD EPYC).", "r²SCAN saddle search and search for lower states, in the DFT code (181 atoms): 1,373 s on 16 vCPUs (Intel Xeon).", "r²SCAN saddle searches and searches for lower states under strain, in the DFT code (181 atoms): 1,977 s on 16 vCPUs (AMD EPYC).", "HSE06 relaxation and search for lower states of the perfect supercell, in the DFT code (180 atoms): 38 s on one H200.", "HSE06 relaxation and search for lower states, in the DFT code (181 atoms): 40 s on one H100.", "HSE06 saddle search and search for lower states, in the DFT code (181 atoms): 46 s on one H100.", "PBEsol relaxation and search for lower states of the perfect supercell, in the DFT code (180 atoms): 111 s on 8 vCPUs (AMD EPYC).", "PBEsol relaxation and search for lower states, in the DFT code (181 atoms): 443 s on 8 vCPUs (AMD EPYC).", "PBEsol saddle search and search for lower states, in the DFT code (181 atoms): 470 s on 8 vCPUs (Intel Xeon)."]}